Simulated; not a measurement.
{"formula": "LaCo3Sn2", "space_group": "P6_3/mmc", "property": "altermagnetism and spin splitting", "method": {"name": "r²SCAN", "program": "dft", "known_error": "Its classing of a given order agreed with a second analysis for all 137 antiferromagnets in our tests, and r²SCAN overstated the largest splitting by 40% in the one metal that we set against photoemission (Yang et al., arXiv:2405.12575)."}, "notes": ["The remaining notes are on the crystal's structure and ground state.", "r²SCAN puts the magnetic metals Cr, Fe and Co too low in energy beside many of their compounds, so one that has been made can seem unstable, most of all where that element is among its competing phases.", "r²SCAN can give a metal moments that are too large, or that the real one lacks, and can choose the wrong order."], "caution": "The crystal's structure or ground state is in some doubt; see the notes after the results.", "values": {"is_altermagnet": true, "largest_spin_moment_within_a_sphere_μB": 2.15, "wave_type": "g", "mean_splitting_in_the_top_1_eV_of_filled_states_eV": 0.03, "mean_splitting_in_the_bottom_1_eV_of_empty_states_eV": 0.022, "largest_splitting_in_those_filled_states_eV": 0.379, "largest_spin_polarisation_of_a_current_percent": 0, "is_clearly_below_other_sorts_of_order": false, "best_other_order_less_best_altermagnet_meV_per_magnetic_atom": -3.9}, "structure": {"cell": {"a": 4.19, "c": 15.451}, "sites": [["La", "2b", 0, 0, 0.25], ["Co", "2a", 0, 0, 0], ["Co", "4f", "1/3", "2/3", 0.0525], ["Sn", "4f", "1/3", "2/3", 0.6112]], "relaxed_in": "r²SCAN", "starting_structure": "a guess, made by putting other elements into a known structure and scaling its cell"}, "ground_state": {"method": "r²SCAN", "program": "dft", "energy_above_hull_meV_per_atom": 184, "magnetic_order": "antiferromagnetic", "kind_of_order_is_decided_in_this_method": false}, "notes_on_the_results": {"notes": ["In the calculated order, spins are parallel out to 5.10 Å, and opposed in all of the Co2–Co2 pairs at 6.10 Å and in none of the Co1–Co2 pairs at 6.45 Å. An element's sites are numbered as they come in the structure. The real crystal's pattern can be another.", "It is an altermagnet, of g-wave type. No translation or inversion takes one spin's atoms to the other's, but a sixfold screw rotation does. So the two spins' bands are split, with a sign that changes across four surfaces through Γ. Of the orders that were searched, the best that isn't an altermagnet lies within 4 meV per Co of it, which is too close to rank. An order that alternates from cell to cell is no altermagnet. For each of the 3 distinct ways to double the cell, the one that is most like this order was also run, with no atom moved from this order's own relaxed structure. The lowest of those, which alternates across the (001) planes, lies within 4 meV per Co of it, which is too close to rank. The energy that is given for the best other order counts the lowest of the doubled cells too.", "The splittings leave out spin–orbit coupling, and are between each band and the same band of the other spin at its k-point. A mean splitting is over a mesh of 1,009 k-points that is skewed to keep off the planes where symmetry allows no splitting. The largest splitting found in the top 1 eV of the filled states is 0.38 eV, between −0.69 and −0.32 eV from the Fermi level, at a point near k = (0.4, 0.02, 0.3). Bands are paired in order of energy, which understates a splitting where they cross. By its symmetry, a current is unpolarised in every direction. Here k is in the reciprocal axes of the conventional cell.", "The remaining notes are on the crystal's structure and ground state.", "The magnetic order is undecided, since the lowest states are too close to rank with confidence."]}, "run_times": {"this_property": ["r²SCAN single point with band energies (12 atoms, 576 k-points, bands at 504 k-points, spin-polarised): 68 s on 16 vCPUs (AMD EPYC).", "r²SCAN single point, 4 runs (spin-polarised): from 18 s (12 atoms, 400 k-points) to 66 s (24 atoms, 200 k-points) on 16 vCPUs (AMD EPYC), summing to 3.1 min.", "Together these used 67 vCPU-minutes."]}}